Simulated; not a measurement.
{"formula": "Be2C", "space_group": "Fm-3m", "property": "quasiparticle band gap", "method": {"name": "G₀W₀ from r²SCAN, without phonons or spin–orbit coupling", "program": "dft", "known_error": "In our tests on 44 semiconductors without heavy atoms, none an oxide, G₀W₀ from r²SCAN missed the measured band gap by 0.15 eV on average, and was more often too wide."}, "notes": ["The DFT code gives the quasiparticle levels, and our own scripts extrapolate them in plane waves and k-points and interpolate them onto a denser mesh of k-points."], "values": {"band_gap_eV": 2.22, "gap_type": "indirect", "valence_top_at": "Γ", "conduction_bottom_at": "X", "least_direct_gap_eV": 5.56, "least_direct_gap_at": "Γ", "numerical_error_eV": 0.07, "quasiparticle_weight_at_valence_top": 0.81, "quasiparticle_weight_at_conduction_bottom": 0.83, "gap_between_the_same_states_in_r²SCAN_eV": 1.53, "gap_between_the_same_states_with_bare_exchange_eV": 7.4}, "structure": {"cell": {"a": 4.321}, "sites": [["Be", "8c", 0.25, 0.25, 0.25], ["C", "4a", 0, 0, 0]], "relaxed_in": "r²SCAN", "starting_structure": "a measured one from the Crystallography Open Database"}, "ground_state": {"method": "r²SCAN", "program": "dft", "energy_above_hull_meV_per_atom": 0, "band_gap_eV": 1.53, "magnetic_order": "none"}, "notes_on_the_results": {"notes": ["On 512 k-points, with the screening and the empty bands cut off at 100 eV, G₀W₀'s gap is an unconverged 1.93 eV. Extrapolating the mesh, from 128 and 512 points, changes that by 0.00 eV. Extrapolating the basis, by runs with harder PAW files and cutoffs of up to 600 eV on a coarser mesh, changes it by +0.28 eV. The numerical error is about ±0.07 eV, mostly from the basis."]}, "run_times": {"this_property": ["G₀W₀@r²SCAN quasiparticle energies with their ground state, 6 runs (3 atoms): from 5 s (128 k-points, 50 bands, 100 eV screening cutoff) to 14 s (3×3×3 k-mesh, 679 bands, 600 eV screening cutoff) on 4 vCPUs (Intel Xeon), summing to 42 s.", "r²SCAN single point with band energies (3 atoms, 432 k-points, bands at 28 k-points): 4 s on 4 vCPUs (Intel Xeon).", "Together these used 3.1 vCPU-minutes."]}}